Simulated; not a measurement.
{"formula": "YPd2In", "space_group": "Fm-3m", "property": "orbital make-up of the electronic states", "method": {"name": "r²SCAN, with Löwdin's projections of the states", "program": "our DFT code", "known_error": "In our tests on 61 crystals, our DFT code and VASP agreed within 0.05 eV on a centre and 1 point on a share nine times in ten, but another choice of orbitals often changes a share by 10 to 60% of itself, and typically moves a centre by 0.1 eV, or by 0.3 for an early metal's d and 0.7 for a metal's p."}, "notes": ["Our DFT code projects the states on free atoms' orbitals, made orthogonal by Löwdin's method, and our own script averages over energy, so counts and shares are approximate.", "A shell's centre is the mean energy of the middle 80% of its filled states, over all its element's atoms, and its marks are the means around their 10% and 90% points. Its count includes its share of the bonds, so a formally empty shell has one too.", "Energies are from the Fermi level, and states are counted down to −12 eV, or −17 for Y 4d, In 5s and In 5p. A shell may have gaps between its marks, so its centre is a mean and needn't be a level. Weight in a distant band can pull a mark far out, and the centre too.", "Densities of states are of both spins, and are converged to about 5%, except beside narrow peaks and in dips. Those at the Fermi level are averaged over about 0.1 eV, so beside a steep edge they take in its tail.", "The rest of the states lies in shells that aren't named, such as most elements' outer s, or in no orbital, as between the atoms. Most metals' empty p shells aren't projected on, so their neighbours' counts and shares take in part of that weight.", "The d shell of Y is wide enough to take in part of the neighbours' states, so its weight in the filled states and at the Fermi level can be too high.", "These states are calculated without spin–orbit coupling, which would split In 5p.", "The remaining notes are on the crystal's structure and ground state.", "A real form can lie above another if it is made at high pressure or temperature. DFT can also misrank two forms, as r²SCAN puts rutile above anatase, and hcp Co above bcc."], "values": {"filled_shells": {"Y 4d": {"electrons_per_atom": 2.0, "centre_eV": -2.75, "lower_mark_eV": -5.7, "upper_mark_eV": -0.3}, "Pd 4d": {"electrons_per_atom": 9.3, "centre_eV": -3.16, "lower_mark_eV": -4.2, "upper_mark_eV": -2.1}, "In 5s": {"electrons_per_atom": 1.1, "centre_eV": -5.99, "lower_mark_eV": -7.4, "upper_mark_eV": -1.6}, "In 5p": {"electrons_per_atom": 2.3, "centre_eV": -2.66, "lower_mark_eV": -4.7, "upper_mark_eV": -0.3}}, "states_at_the_fermi_level_per_eV_per_atom": 0.48, "mean_states_per_eV_per_atom_in_ranges_from_the_fermi_level": {"−1.5 to 0 eV": 0.46, "−0.3 to 0 eV": 0.52, "0 to 0.3 eV": 0.47, "0 to 1.5 eV": 0.41}, "shares_at_the_fermi_level_percent": {"In 5p": 32, "Y 4d": 31, "Pd 4d": 23, "In 5s": 2, "the rest": 11}, "states_at_the_fermi_level_per_eV_per_atom_of_its_element": {"Y 4d": 0.6, "Pd 4d": 0.22, "In 5s": 0.048, "In 5p": 0.61}}, "structure": {"cell": {"a": 6.751}, "sites": [["Y", "4a", 0, 0, 0], ["Pd", "8c", 0.25, 0.25, 0.25], ["In", "4b", 0.5, 0.5, 0.5]], "relaxed_in": "r²SCAN", "starting_structure": "a calculated one from the Materials Project"}, "ground_state": {"method": "r²SCAN", "program": "our DFT code", "energy_above_hull_meV_per_atom": 10, "magnetic_order": "none"}, "notes_on_the_results": {"notes": ["Within 1.5 eV of the Fermi level the density of states, per eV and atom and averaged over about 0.1 eV, is highest (0.69) at −0.80 eV. It stays above half of that from −0.97 to +1.08 eV. Within 1.5 eV of the Fermi level it is lowest (0.19) at −1.15 eV.", "The remaining notes are on the crystal's structure and ground state.", "The crystal lies 10 meV per atom above another structure of this formula, one built by analogy in space group P6_3/mmc."]}, "run_times": {"this_property": ["Our DFT code, r²SCAN single point with density of states (4 atoms, 9×9×9 k-mesh, 17×17×17 k-mesh for the density of states): 6 s on 4 vCPUs (AMD EPYC)."]}}